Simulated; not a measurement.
{"formula": "MgBe2S3", "space_group": "Cc", "property": "dielectric response", "method": {"name": "r²SCAN perturbation theory, at 0 K", "program": "dft", "known_error": "In our tests against measurements, in r²SCAN, electronic permittivities of main-group and closed-shell compounds were typically 4% too high (65 crystals), and static ones under 20 were 4% off (85, mostly measured at room temperature)."}, "notes": ["The indices and the reflectance, at normal incidence, hold well below the gap and above the vibrations, and the polarisability is by Clausius and Mossotti's relation. A single permittivity is a mean over directions, and the single index and the reflectance follow from the mean electronic permittivity. The principal indices are listed lowest first, and the birefringence is their spread.", "Tensors have x along a and y in the plane of a and b, and a Born tensor is that of the atom at its site's listed position, with a row for each direction of the field. An element's sites are numbered in the structure's order.", "The listed frequencies are harmonic, at Γ and transverse, with each degenerate set given once. Stability away from Γ wasn't calculated.", "The static permittivity is for a cell that keeps its shape, so it leaves out any part from a piezoelectric strain.", "The remaining notes are on the crystal's structure and ground state.", "The gap in r²SCAN is typically 20 to 30% too narrow, by our tests."], "caution": "Some of these results are doubtful; see the notes after them.", "structure": {"cell": {"a": 6.264, "b": 10.977, "c": 6.203, "beta": 108.31}, "sites": [["Mg", "4a", 0, 0.0883, 0], ["Be", "4a", 0.0028, 0.4168, 0.994], ["Be", "4a", 0.4956, 0.243, 0.9931], ["S", "4a", 0.3538, 0.3978, 0.0944], ["S", "4a", 0.3583, 0.2302, 0.627], ["S", "4a", 0.4072, 0.0803, 0.1303]], "relaxed_in": "r²SCAN", "starting_structure": "a calculated one from the Alexandria database"}, "values": {"static_permittivity": 7.34, "electronic_permittivity": 4.55, "ionic_permittivity": 2.79, "refractive_index": 2.13, "principal_refractive_indices": [2.131, 2.132, 2.137], "birefringence": 0.006, "reflectance_below_the_gap": 0.131, "electronic_polarisability_Å3_per_formula_unit": 13.1, "static_permittivity_tensor": [[7.37, 0, 0.08], [0, 7.17, 0], [0.08, 0, 7.49]], "electronic_permittivity_tensor": [[4.55, 0, 0.01], [0, 4.55, 0], [0.01, 0, 4.55]], "born_charges_e": [{"site": "Mg", "mean": 1.96, "tensor": [[1.97, 0.01, 0.05], [0.02, 2.01, -0.05], [0.05, 0.01, 1.91]]}, {"site": "Be1", "mean": 1.73, "tensor": [[1.78, 0.02, -0.18], [-0.07, 1.67, -0.01], [-0.19, 0, 1.74]]}, {"site": "Be2", "mean": 1.75, "tensor": [[1.69, -0.02, 0.15], [0.06, 1.79, 0.04], [0.16, 0, 1.78]]}, {"site": "S1", "mean": -1.83, "tensor": [[-1.99, 0.21, -0.02], [0.18, -1.89, -0.09], [-0.06, -0.07, -1.62]]}, {"site": "S2", "mean": -1.82, "tensor": [[-1.87, 0.22, -0.12], [0.18, -1.66, -0.12], [-0.11, -0.06, -1.92]]}, {"site": "S3", "mean": -1.8, "tensor": [[-1.59, 0.03, 0.12], [0.01, -1.92, -0.03], [0.16, 0.01, -1.88]]}], "infrared_active_frequencies_cm-1": [123, 131, 157, 167, 200, 202, 229, 237, 260, 266, 294, 301, 321, 328, 331, 371, 372, 373, 384, 388, 389, 426, 455, 462, 464, 493, 519, 522, 522, 535, 538, 555, 560], "permittivity_that_each_adds": [0.0, 0.01, 0.0, 0.1, 0.04, 0.06, 0.04, 0.02, 0.04, 0.0, 0.01, 0.01, 0.0, 0.01, 0.01, 0.11, 0.05, 0.15, 0.15, 0.0, 0.08, 0.34, 0.04, 0.05, 0.09, 0.49, 0.0, 0.27, 0.33, 0.07, 0.06, 0.06, 0.07], "other_optical_frequencies_cm-1": [], "highest_polar_longitudinal_frequency_cm-1": 621}, "ground_state": {"method": "r²SCAN", "program": "dft", "energy_above_hull_meV_per_atom": 66, "magnetic_order": "none"}, "notes_on_the_results": {"notes": ["The k-mesh may be coarse for the vibrations. It wasn't refined further, since a small error in their forces would change the static permittivity by under 4%.", "Of the 2.79 that the ions add to the mean permittivity, 0.49 comes from the vibration at 493 cm⁻¹ (kinetic energy 80% Be and 20% S), 0.34 from that at 426 cm⁻¹ (80% Be and 19% S) and 0.33 from that at 522 cm⁻¹ (80% Be and 20% S). The lowest vibration that adds 0.1 or more is at 371 cm⁻¹ (58% S and 41% Mg), and adds 0.11. The polar vibrations' mean frequency, weighted by what each adds and taken over inverse squares, is 372 cm⁻¹.", "The lowest optical vibration's kinetic energy is 59% S and 35% Mg, and the highest one's 93% Be."]}, "run_times": {"this_property": ["r²SCAN DFPT Γ-point phonons, permittivity and Born charges with their ground state (12 atoms, 60 k-points, further k-points of its own for the field's response): 31 s on 16 vCPUs (Intel Xeon)."]}}